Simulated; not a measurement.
{"what": "Modifying a surface, as before an etch: added HBr, on bare β-Si₃N₄(10-10)", "coverage": "9 HBr molecules in the cell, which is 6.8 per nm², or 3/2 for each (1×1) cell of the unreconstructed face", "series": "The coverage changes, through 1, 2, 3, 4, 6 and 9 in the cell.", "method": "Plane-wave PAW DFT in our DFT code, with a smooth cutoff centred on 570 eV, a Γ-centred 2×2 mesh, a dipole correction, and Gaussian smearing of 0.02 eV, extrapolated to zero. Slabs and gases were relaxed in r²SCAN+rVV10. RPBE, rev-vdW-DF2 and HSE06 are single points on the r²SCAN+rVV10 structures and lattice, and of those only rev-vdW-DF2 has dispersion. The cell keeps the untreated lattice, so a modified layer can be strained. Energies have no zero-point, thermal or spin–orbit terms, and none is a barrier. Each slab's energy had a search for lower electronic states, spin-polarised ones included (a lighter one in HSE06). Each gas is the lowest of a few shapes, in each functional's own lowest spin, which needn't be the measured ground state.", "starting_surface": "H₁₂N₄₈Si₃₆, over 132.4 Å². The slab was cut from the bulk crystal, with six planes of Si. Its lowest layers are held at the bulk's places, and their cut bonds are capped with H. Its top was annealed with the learned potential PET-MAD-S 1.6, and r²SCAN+rVV10 then chose among several forms. This is the cleaved face, on which half of the threefold Si atoms have sunk towards a fourth N. It has states in the gap.", "search": "Basin hopping with short anneals, on the learned potentials PET-MAD-XS and PET-MAD-S (1.6), which have no spin, tried 19,029 structures, with the added atoms on the surface, in its bonds and beneath it. From the lowest, 400 more were tried on another learned potential. The lowest structures with other added elements were also tried here, first on a learned potential. The structure shown was missed by this coverage's own search, and made from the lowest with another element in the added one's place. The surface's own atoms could move, but none was added or lost. A structure didn't count if a molecule had come off (but for a hydride that hydrogen bonds hold), if two like added atoms had bonded, if one lay among the held atoms, or if it stood over 6 Å above the starting top. DFT calculated 21 of them and relaxed 16, with PET-MAD-S choosing the optimiser's steps. The lowest in this cell needn't be the real surface's form, nor one that it can reach.", "known_errors": "This surface's values haven't been checked against measurements. On elemental metals, r²SCAN+rVV10 overbound 14 measured adatoms by a mean 12% of their bonds (0.41 eV), and RPBE erred by 5%. Against nine measured enthalpies of reactions among main-group gases, the bare electronic energies were off by a mean 2% (0.16 eV) in r²SCAN+rVV10, 8% in RPBE, 5% in rev-vdW-DF2 and 2% in HSE06. Against four of tungsten's fluorides, which also lack spin–orbit coupling, r²SCAN+rVV10 overbound by a mean 7% (0.9 eV). Removal energies haven't been checked against measurements, and aren't etch rates. They can jump by several eV between coverages, with how well the hole heals. Of about 1,600 whose remaining atoms another calculation also reached, a fifth were over 10% lower with the rest in its lowest known form. RPBE's removal energies can be far below the others'. In one test each on Si, TiN and HfO₂, relaxing the slabs in RPBE at its own volume raised them by 1, 5 and 19% (up to 0.65 eV), which closed under a fifth of that difference. A second search, twice as hard and from another seed, ended over 0.05 eV a cell above or below the first in 3 of 78 plain overlayers, and in 33 of 76 rebuilt layers. Those 33 differed by a median 3% of the mean reaction energy (0.04 eV), and four by over 10%. On the same structures and one k-point, VASP differed from our DFT code by a mean 0.7% in both 173 reaction energies (0.01 eV) and 100 removal energies (0.03 eV). Lower structures can still have been missed. A rebuilt layer's shift of levels depends on the structure that its search ended in, which all the methods share. In 76 such layers a second search moved it by a mean 22% (0.24 eV) in r²SCAN+rVV10, and by up to 2 eV, with a change of sign. It moved 78 plain overlayers' shifts by a mean 4%, and seven of those by 0.05 to 0.5 eV.", "lowest_structure_in_r²SCAN+rVV10": "Back bonds broken in the cell: 6. Added atoms that lie beneath a neighbour, other than H on N, O or a halogen: 0. Atoms other than H, N, O, S and halogens that lie over 1.2 Å from the starting places that they best match: 1 Si (up to 4.2 Å; 1 lifted by over 1.5 Å, and at most 2.4). Still whole: 1 of the 9 HBr. New bonds among the surface's own atoms: 1 Si–N.", "reaction_energies_eV (negative is downhill)": [{"reaction": "HBr(g) → HBr(surface, split or whole)", "mean_from_the_starting_surface": {"r²SCAN+rVV10": -2.66, "RPBE": -1.98, "rev-vdW-DF2": -2.47, "HSE06": -2.41}, "methods_on_its_sign": "they agree", "mean_from_6_to_9_in_the_cell": {"r²SCAN+rVV10": -0.63, "RPBE": 0.0, "rev-vdW-DF2": -0.56, "HSE06": -0.3}}], "taking_off_an_atom": {"about": "The energy to take one atom of the surface into the gas, alone or with ligands from within 5 Å. PET-MAD-S ranked up to 12 unlike atoms that have enough within that reach, mostly with only their own and the nearest others, and DFT relaxed what the easiest of those left behind. That had no further search, so each value is an upper bound on its reaction's energy in this cell. A lone atom was taken from a modified site. Bonds and moves are net changes, since a like atom can drop into the hole. Only these products were tried.", "from_this_surface": [{"leaves_as": "SiBr₄(g)", "its_unpaired_electrons_in_r²SCAN+rVV10": 0, "energy_eV": {"r²SCAN+rVV10": 2.13, "RPBE": -0.4, "rev-vdW-DF2": 1.91, "HSE06": 0.94}, "methods_on_the_sign": "they disagree, though the two with dispersion agree", "bonds_cut": {"Si–N": 1, "Si–Br": 1}, "its_ligands": "It had 3 of its 4 ligands, and took 1 from other atoms.", "atoms_tried": 7, "largest_move_of_the_rest_Å": 2.49}, {"leaves_as": "NH₃(g)", "its_unpaired_electrons_in_r²SCAN+rVV10": 0, "energy_eV": {"r²SCAN+rVV10": 5.69, "RPBE": 4.55, "rev-vdW-DF2": 5.25, "HSE06": 5.47}, "methods_on_the_sign": "they agree", "bonds_cut": {"Si–N": 3, "N–H": 3}, "net_bonds_gained_by_the_rest": {"Si–Br": 1, "Si–N": 1}, "its_ligands": "It had none of its 3 ligands, and took 3 from other atoms.", "atoms_tried": 12, "largest_move_of_the_rest_Å": 2.46}]}, "the_modified_layer": {"about": "All in r²SCAN+rVV10, as means over each group. For the surface's own atoms, two numbers are the values before and after the modification. Bonds are judged by distance. A back bond joins two of the starting surface's atoms, other than H and terminal groups, and counts as broken once it's 25% longer or another atom has gone into it. ICOHP (more negative for a stronger covalent bond, and not a bond energy) and the bond order ICOBI come from our DFT code's own, still provisional projection, and compare only between bonds of the same elements. Bader's charges are left out where their basins are in doubt. Löwdin's depend on the projection, and show only trends.", "added_atoms": [{"atoms": "8 Br, bonded to 1 Si", "height_over_those_Å": 1.73, "Bader_charge_e": -0.7, "Löwdin_charge_e": -0.18, "Br–Si": {"length_Å": 2.24, "range_Å": [2.2, 2.3], "ICOHP_eV": -6.41, "ICOBI": 0.86}}, {"atoms": "1 Br, bonded to 1 H", "height_over_those_Å": 0.11, "Bader_charge_e": -0.21, "Löwdin_charge_e": -0.14, "Br–H": {"length_Å": 1.446, "ICOHP_eV": -6.64, "ICOBI": 0.87}}, {"atoms": "8 H, bonded to 1 N", "height_over_those_Å": 0.79, "Bader_charge_e": 0.41, "Löwdin_charge_e": 0.32, "H–N": {"length_Å": 1.014, "ICOHP_eV": -8.8, "ICOBI": 0.83}}, {"atoms": "1 H, bonded to 1 Br", "height_over_those_Å": -0.11, "Bader_charge_e": 0.18, "Löwdin_charge_e": 0.18, "H–Br": {"length_Å": 1.446, "ICOHP_eV": -6.64, "ICOBI": 0.87}}], "lowest_and_highest_added_atom_over_the_starting_top_Å": [-0.41, 3.26], "mean_distance_to_the_nearest_like_added_atom_Å": {"Br": 3.37, "H": 2.48}, "the_surface's_atoms": [{"atoms": "8 N, bonded to 1 H of the added atoms", "rise_Å": -0.02, "Bader_charge_e": [-2.32, -2.03], "change_of_Löwdin_charge_e": 0.03, "back_bonds_an_atom": {"before": 2.4, "kept": 2.0, "broken": 0.4}, "kept_back_bonds": {"to": "Si", "length_Å": [1.663, 1.704], "ICOHP_eV": [-9.57, -8.5], "ICOBI": [1.002, 0.821]}}, {"atoms": "5 Si, bonded to 1 Br of the added atoms", "rise_Å": 0.7, "Bader_charge_e": [3.12, 3.11], "change_of_Löwdin_charge_e": -0.17, "back_bonds_an_atom": {"before": 3.4, "kept": 3.0, "broken": 0.4}, "kept_back_bonds": {"to": "N", "length_Å": [1.661, 1.715], "ICOHP_eV": [-9.36, -8.18], "ICOBI": [0.978, 0.816]}}, {"atoms": "1 lifted Si, bonded to 3 Br of the added atoms", "rise_Å": 2.36, "Bader_charge_e": [3.11, 2.84], "change_of_Löwdin_charge_e": -0.49, "back_bonds_an_atom": {"before": 4.0, "kept": 0.0, "broken": 4.0, "new": {"N": 1.0}}}], "broken_back_bonds_in_the_cell": 6, "held_by_hydrogen_bonds_alone": {"HBr": 1}}, "levels_eV": {"about": "The edges are the highest filled and lowest empty levels on the mesh, from the vacuum over the top face. The whole slab's are often states of its untreated back, so the upper half's take only levels with a third or more of their weight above about the starting slab's middle, and can jump by 1 eV or more as a level crosses that share. They are a thin slab's, which may be surface states, and aren't the bulk's ionisation energy or electron affinity.", "edges": {"r²SCAN+rVV10": {"before": {"whole_slab": [-5.14, -3.24], "upper_half": [-5.14, -3.24]}, "after": {"whole_slab": [-6.31, -2.27], "upper_half": [-6.31, -2.27]}}, "HSE06": {"before": {"whole_slab": [-5.7, -2.94], "upper_half": [-5.7, -2.94]}, "after": {"whole_slab": [-6.96, -2.03], "upper_half": [-6.96, -2.03]}}}, "rise_of_the_vacuum_level_over_the_held_atoms'_potential": {"r²SCAN+rVV10": -0.46, "RPBE": -0.4, "rev-vdW-DF2": -0.5, "HSE06": -0.48}}, "other_structures": {"others_that_r²SCAN+rVV10_relaxed_to_within_0.01_to_0.2_eV_a_cell": 0, "some_with_other_sites_or_bonds (which needn't be the next lowest)": [{"r²SCAN+rVV10_energy_above_this_one_eV_a_cell": 0.35, "added_atoms": "7 H bonded to 1 N; 6 Br bonded to 1 Si; 3 Br bonded to 1 H; 1 H bonded to 1 Br; 1 H bonded to 2 Br. Broken bonds of the surface's own: 3."}]}, "structure": {"about": "Relaxed in r²SCAN+rVV10, in Cartesian Å, and without its 36 deepest atoms.", "cell": [[11.558, 0.0, 0.0], [-1.572, 11.451, 0.0], [0.0, 0.0, 26.0]], "added": ["Br 2.73 2.50 11.64", "H 1.83 1.38 11.53", "Br 7.59 8.04 11.27", "Br -0.49 7.63 11.21", "Br 9.16 4.95 11.09", "Br -1.15 10.99 11.02", "Br 3.17 6.92 10.97", "Br 5.69 4.70 10.97", "Br 9.36 1.57 10.96", "Br 2.00 9.99 10.95", "H 4.03 1.36 9.29", "H 4.60 10.93 9.29", "H 2.04 3.14 9.27", "H 6.85 9.03 9.26", "H 9.40 3.69 9.24", "H 0.02 5.00 9.21", "H 7.80 4.68 9.09", "H 7.47 3.02 7.97"], "others": ["Si 9.23 6.99 10.18", "Si 1.41 9.33 8.83", "Si 5.68 5.37 8.83", "Si 10.03 1.60 8.81", "Si 3.50 7.30 8.80", "Si -0.88 11.14 8.80", "N 9.22 7.17 8.47", "N 5.14 6.97 8.44", "N 0.13 1.25 8.41", "N 9.69 3.21 8.39", "N 7.31 5.22 8.39", "N 0.73 10.82 8.32", "N 2.98 8.86 8.31", "N 4.78 10.97 8.29", "N 4.14 1.44 8.29", "N 1.94 3.36 8.29", "N -0.18 5.33 8.28", "N 6.97 9.08 8.26", "N 0.35 8.12 8.18", "N 6.80 2.28 8.14", "N 9.64 9.95 8.13", "N 4.64 4.24 8.07", "N 9.04 0.42 8.07", "N 2.49 6.15 8.06", "Si 10.23 8.39 7.71", "Si 7.37 0.73 7.67", "Si 5.19 2.64 7.67", "Si 0.86 6.52 7.66", "Si 8.00 10.28 7.64", "Si 3.00 4.54 7.64", "Si 8.28 6.16 7.34", "Si 6.05 8.00 7.33", "Si 1.04 2.29 7.32", "Si 10.49 4.25 7.29", "Si 3.88 9.92 7.29", "Si 3.24 0.40 7.29", "N 7.13 7.03 6.37", "N 9.34 5.17 6.37", "N 2.73 10.83 6.35", "N 2.09 1.29 6.35", "N 4.92 8.90 6.35", "N -0.07 3.20 6.35", "N 10.06 8.22 5.98", "N 0.70 6.35 5.94", "N 7.25 0.58 5.94", "N 5.05 2.49 5.94", "N 7.88 10.14 5.93", "N 2.86 4.40 5.93", "Si 6.14 1.52 5.00", "Si 6.75 11.06 5.00", "Si 3.95 3.42 5.00", "Si 8.94 9.15 5.00", "Si -0.43 7.24 5.00", "Si 1.76 5.33 5.00", "Si 2.61 10.73 4.63", "Si 4.80 8.82 4.63", "Si 2.00 1.19 4.63", "Si 6.99 6.91 4.63", "Si 9.18 5.00 4.63", "Si -0.19 3.10 4.63"]}, "run_times": ["r²SCAN+rVV10 relaxation of the starting surface in our DFT code, with other functionals' single points (96 atoms): 328 s on 16 vCPUs (AMD EPYC).", "r²SCAN+rVV10 relaxations of a gas in our DFT code, with other functionals' single points, 3 runs (2 to 5 atoms): 56 to 320 s each on 8 vCPUs (AMD EPYC, Intel Xeon).", "relaxations with the treatment undone, on the learned potential PET-MAD-S (1.6): 33 s on 16 vCPUs (AMD EPYC 9755).", "HSE06 single points in our DFT code, from r²SCAN+rVV10's states (96 atoms): 635 s on 32 vCPUs (Intel Xeon).", "basin hopping on the learned potentials PET-MAD-XS and PET-MAD-S (1.6), 2 runs (114 atoms): 2,267 to 4,514 s each on 16 vCPUs (Intel Xeon).", "random changes to structures, with no calculation, 2 runs: 7 to 8 s each on 4 vCPUs (AMD EPYC).", "relaxations with a learned potential, and not DFT, 3 runs (114 atoms): 2 to 13 s each on one shared H100.", "r²SCAN+rVV10 relaxations of a coverage's candidates in our DFT code, with other functionals' single points, 2 runs (114 atoms): 634 to 3,164 s each on 16 vCPUs (Intel Xeon, Intel Xeon Platinum 8488C).", "r²SCAN+rVV10 relaxations of the surfaces that products leave behind, in our DFT code, with other functionals' single points (109 atoms): 799 s on 16 vCPUs (AMD EPYC).", "HSE06 single points in our DFT code, from r²SCAN+rVV10's states (114 atoms): 78 s on one H100."]}